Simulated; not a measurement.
{"formula": "Sr3In11", "space_group": "Immm", "property": "pair of antisites", "of": {"defect": "In and Sr on each other's sites", "charge": 0}, "method": {"name": "r²SCAN supercell, relaxed in a fixed cell", "program": "dft", "known_error": "It wasn't checked against measurement; in our tests larger cells changed it by up to 0.52 eV, and may change it by more where the two atoms aren't neighbours or leave their sites."}, "notes": ["Two nearby atoms of unlike elements, from among In and Sr, were exchanged in a supercell of 56 atoms that repeats every 9.8 Å, and all atoms were relaxed in the fixed cell.", "An element's sites are numbered in the order in which the structure lists them."], "structure": {"cell": {"a": 4.894, "b": 11.352, "c": 14.349}, "sites": [["Sr", "2a", 0, 0, 0], ["Sr", "4i", 0, 0, 0.3138], ["In", "2d", 0.5, 0, 0.5], ["In", "4h", 0, 0.2, 0.5], ["In", "8l", 0, 0.2755, 0.1476], ["In", "8l", 0, 0.374, 0.341]], "relaxed_in": "r²SCAN", "starting_structure": "a calculated one from the Materials Project"}, "values": {"energy_to_exchange_two_nearby_atoms_eV": 1.29}, "ground_state": {"method": "r²SCAN", "program": "dft", "energy_above_hull_meV_per_atom": 7, "magnetic_order": "none"}, "notes_on_the_results": {"notes": ["The cheapest pair is In1–Sr2 (3.62 Å), whose exchange takes 1.29 eV.", "The mean distance to the atoms that were nearest to each site goes from 3.42 to 3.53 Å with Sr on In1's site (3 Sr and 9 In, which end at 3.29 to 4.06 Å) and from 3.58 to 3.60 Å with In on Sr2's site (1 Sr and 11 In, which end at 3.31 to 3.87 Å). Those atoms are each site's nearest before the swap, and needn't be so afterwards.", "The swap is set against the supercell relaxed without it, which lies 0.02 eV above the undistorted crystal. A learned potential (PET-OMat) gave DFT its first guesses, and found no other low minimum by pushing the atoms around this pair, leaving aside any in which it goes back. Also relaxed: In4–Sr2 (3.60 Å), 0.08 eV higher; In2–Sr2 (3.51 Å), 0.09 eV higher; In4–Sr1 (3.64 Å), 0.29 eV higher; In3–Sr1 (3.78 Å), 0.43 eV higher; In3–Sr2 (3.58 Å), 0.45 eV higher; In1–Sr1 (5.68 Å), 0.53 eV higher; In2–Sr1 (4.19 Å), 0.75 eV higher; In3–Sr2 (3.93 Å), 0.76 eV higher. Part of that comparison is only on the relaxation's coarser k-points."]}, "run_times": {"this_property": ["The learned potential PET-OMat, relaxations of a supercell with an antisite pair (56 atoms, 9 defect positions): 41 s on 16 vCPUs (AMD EPYC).", "r²SCAN relaxation in a fixed cell, 10 runs (56 atoms, 12 k-points): from 40 s (4 steps) to 3.6 min (17 steps) on 16 vCPUs (AMD EPYC), summing to 14 min.", "r²SCAN single point, 5 runs: from 53 s (14 atoms, 384 k-points) to 4.8 min (56 atoms, 96 k-points) on 16 vCPUs (AMD EPYC), summing to 14 min.", "r²SCAN single point (14 atoms, 48 k-points): 16 s on 4 vCPUs (AMD EPYC).", "Together these used 7.7 vCPU-hours.", "Its runs, timed or not, include those on the perfect crystal."]}}